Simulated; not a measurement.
{"layers_of": "H", "formula": "H", "series": "Only the coverage changes.", "face": "θ-CuAl₂(101)", "about": "Part of a network of reactions for the thermal atomic layer deposition of CuAl2 on itself. The slab was cut from the crystal at rev-vdW-DF2's lattice (a = 6.044, c = 4.870 Å), and is 6.3 Å thick, with its lowest 42% of atoms held and Al and Cu outermost. In rev-vdW-DF2 its surface energy is 20% above that of the lowest face that was tried, (001), at chemical potentials midway between those of the film's equilibria with its two neighbouring solids. In rev-vdW-DF2's tests of this slab with Cl, CO and an adatom, a finer k-mesh than the energies' moved an energy of adsorption by up to 0.03 eV (2.5%), a wider cell (where the site was the same) by 0.01 eV (1.1%), and more held layers by 0.11 eV (10.4%), where the percentages are of those energies' mean size. By rev-vdW-DF2's static energies this ending would take up more Al even at the film's Al-poor limit, so a lone fragment here binds to a face that would probably be partly covered. The film is taken to be this form of the crystal, though it may grow in another, or be amorphous.", "method": "Plane-wave PAW DFT in our DFT code. rev-vdW-DF2 made the structures and vibrations, from starts that learned potentials proposed, and r²SCAN+rVV10, optB88-vdW and RPBE are single points on those structures. optB88-vdW is close kin to rev-vdW-DF2, so their agreement shows little. RPBE has no dispersion, so it binds large fragments too weakly, to the slab and to each other. A star marks what is adsorbed. Energies are electronic, with no zero-point energy unless they say so. PET-MAD ran with D3 dispersion. The slab is Al48Cu24, with its lowest 30 atoms held, in a cell of 1.41 nm² by 22.5 Å, with a dipole correction. Its k-mesh is 2×2 shifted for structures and 3×3 shifted for energies, which are extrapolated from a Gaussian smearing of 0.2 eV. Each energy had a search for lower electronic states. rev-vdW-DF2's also tested for a magnet, and the other methods have spin only where it found one. Each layer is the lowest that was found with every copy whole and touching the slab, and with no atom of the slab over about 1.8 Å from its site. It has to repeat with the cell, so an order that doesn't fit is missed. Copies may not come within bonding distance, of about 1.25 single bonds, except by metal, Si or B atoms, or as bare P. Nothing here tests a layer against breaking up, or against a compound of the film.", "known_errors": ["Against 9 binding energies of H, O and small molecules on Ru, Rh and Ir, derived from measurements, the mean absolute error was 0.33 eV (29% of the mean size) in rev-vdW-DF2, 0.49 (43%) in r²SCAN+rVV10, 0.33 (29%) in optB88-vdW and 0.29 (25%) in RPBE. In rev-vdW-DF2, all of them were too strong. RPBE's error is mostly that of NH₃ and two alkanes, which it binds too weakly or not at all. In rev-vdW-DF2, 7 differences between them of over 0.2 eV (0.61 on average) were 25% off, and 100% had the right sign. So rev-vdW-DF2 missed our pass mark (0.2 eV and 25%, with differences under 50% off and 85% right in sign). Trends between faces are barely tested. No measured case had a halogen, a precursor or a large ligand, or was on Mo or a compound.", "Against the 7 densest layers seen in vacuum on Ru and Rh, the mean absolute error was 0.10 of a layer (17% of the mean size) in rev-vdW-DF2, 0.14 (23%) in r²SCAN+rVV10, 0.10 (17%) in optB88-vdW and 0.08 (14%) in RPBE. Ours end where one more molecule binds by under 30 kT, partly at assumed temperatures, and Cl's and Br's were 56% and 31% too dense in rev-vdW-DF2, though slow sticking may limit the measured ones. Against 2 measured falls of binding with coverage on Ru, the mean absolute error was 0.18 eV (41% of the mean size) in rev-vdW-DF2, 0.15 (34%) in r²SCAN+rVV10, 0.18 (40%) in optB88-vdW and 0.07 (16%) in RPBE. So rev-vdW-DF2 met our pass mark (20% in the layers, and 0.2 eV and 50% in the falls). No measured case was of a large ligand, or on Mo or a compound.", "For 42 random fragments and faces, a search twice as long from another seed differed by 0.010 eV a copy on average over 216 counts (4% of their mean change with coverage), and 0.24 at worst, where no atom of the slab had moved by over 0.8 Å. Where one had, it was 0.037 eV a copy on average over 69 counts (11% of their mean change with coverage), and 0.23 at worst.", "In 54 random cases with no spin in the narrower cells, VASP's r²SCAN+rVV10 gave the changes in a copy's mean energy with coverage within 0.011 eV of this program's on average (2.4% of their mean size), and 0.05 eV at worst."], "search": "At each count the learned potential PET-MAD began 64 to 96 relaxations, of ordered and random arrangements and of changes to the lowest. Another learned potential also ranked the lowest, with short anneals. DFT relaxed up to 5 of each count, and a lower one may exist.", "reaction": "½ H2(g) → H*", "how_to_read": "A further copy's energy is the mean for those added since the row before. Structures have z from the clean slab's highest atom. Only the last listed copy vibrates, with everything else still, and it needn't be a typical one.", "clean_face_in_rev-vdW-DF2": {"sides_Å": [[12.09, 0.0], [-3.02, 11.64]], "repeats_of_its_smallest_cell": 6, "work_function_eV": 4.6, "highest_atoms_Å": "Cu -0.02 5.92 -2.20; Cu 6.03 5.92 -2.20; Cu 3.01 2.04 -2.20; Cu 9.05 2.04 -2.20; Cu 9.05 9.81 -2.20; Cu 3.01 9.81 -2.20; Al 10.03 4.37 -1.84; Al 3.99 4.37 -1.84; Al 0.96 0.49 -1.84; Al 7.01 0.49 -1.84; Al 7.01 8.26 -1.84; Al 0.96 8.26 -1.84; Al 2.02 5.88 -0.70; Al 8.06 5.88 -0.70; Al 5.04 2.00 -0.70; Al 11.09 1.99 -0.70; Al -1.00 9.76 -0.70; Al 5.04 9.76 -0.70; Cu 0.02 4.31 -0.32; Cu 6.06 4.31 -0.31; Cu 3.04 0.43 -0.31; Cu 9.08 0.42 -0.32; Cu 9.08 8.19 -0.32; Cu 3.04 8.19 -0.32; Al 4.68 6.40 0.00; Al -1.36 6.40 0.00; Al 7.71 2.52 0.00; Al 1.66 2.52 0.00; Al 1.66 10.29 0.00; Al 7.71 10.28 0.00"}, "layers": [{"copies": 1, "per_nm²": 0.7, "each_further_copy_eV": {"rev-vdW-DF2": -0.25, "r²SCAN+rVV10": -0.41, "optB88-vdW": -0.23, "RPBE": -0.17, "range": "0.24 eV, 91% of their mean size (0.18 eV without RPBE)", "signs": "agree"}, "in_rev-vdW-DF2": {"copies_by_their_bonds": {"H to 1 Al and 1 Cu": 1}, "bonds_to_the_slab_Å": {"H–Al": "1.74", "H–Cu": "1.70"}, "mean_bader_charge_e": -0.59, "work_function_eV": 4.59, "largest_move_of_a_slab_atom_Å": 0.11, "the_last_copy's_wavenumbers_cm-1": "407 1021 1286", "structure_Å": "H 8.36 1.35 1.00"}}, {"copies": 6, "per_nm²": 4.3, "each_further_copy_eV": {"rev-vdW-DF2": -0.27, "r²SCAN+rVV10": -0.43, "optB88-vdW": -0.25, "RPBE": -0.19, "range": "0.24 eV, 84% of their mean size (0.18 eV without RPBE)", "signs": "agree"}, "mean_of_all_copies_eV": {"rev-vdW-DF2": -0.26, "r²SCAN+rVV10": -0.43, "optB88-vdW": -0.25, "RPBE": -0.18}, "in_rev-vdW-DF2": {"copies_by_their_bonds": {"H to 1 Al and 1 Cu": 6}, "bonds_to_the_slab_Å": {"H–Al": "1.74", "H–Cu": "1.70"}, "to_the_nearest_other_copy_Å": "4.92", "mean_bader_charge_e": -0.59, "work_function_eV": 4.51, "largest_move_of_a_slab_atom_Å": 0.13, "the_last_copy's_wavenumbers_cm-1": "410 1010 1285", "structure_Å": "H 2.31 1.31 1.00; H 8.36 9.07 1.00; H 5.33 5.19 1.00; H -0.71 5.19 1.00; H 8.35 1.31 1.00; H 2.31 9.07 1.00"}}, {"copies": 9, "per_nm²": 6.4, "each_further_copy_eV": {"rev-vdW-DF2": 0.01, "r²SCAN+rVV10": -0.13, "optB88-vdW": 0.01, "RPBE": 0.11, "range": "0.24 eV, of values near zero (0.14 eV without RPBE)", "signs": "differ, but only by RPBE's"}, "mean_of_all_copies_eV": {"rev-vdW-DF2": -0.17, "r²SCAN+rVV10": -0.33, "optB88-vdW": -0.16, "RPBE": -0.09}, "in_rev-vdW-DF2": {"copies_by_their_bonds": {"H to 1 Al and 1 Cu": 9}, "bonds_to_the_slab_Å": {"H–Al": "1.72 to 1.76", "H–Cu": "1.67 to 1.71"}, "to_the_nearest_other_copy_Å": "2.57 to 2.84", "mean_bader_charge_e": -0.59, "work_function_eV": 4.44, "largest_move_of_a_slab_atom_Å": 0.23, "the_last_copy's_wavenumbers_cm-1": "433 1023 1330", "structure_Å": "H 4.42 7.81 0.69; H 1.40 3.93 0.69; H 10.47 0.05 0.69; H -0.81 5.20 1.01; H 8.25 1.32 1.01; H 2.21 9.08 1.01; H 8.23 8.98 1.03; H 5.21 5.10 1.03; H 2.19 1.22 1.03"}}, {"copies": 12, "per_nm²": 8.5, "each_further_copy_eV": {"rev-vdW-DF2": 0.04, "r²SCAN+rVV10": -0.07, "optB88-vdW": 0.05, "RPBE": 0.14, "range": "0.21 eV, of values near zero (0.12 eV without RPBE)", "signs": "differ"}, "mean_of_all_copies_eV": {"rev-vdW-DF2": -0.12, "r²SCAN+rVV10": -0.26, "optB88-vdW": -0.11, "RPBE": -0.03}, "in_rev-vdW-DF2": {"copies_by_their_bonds": {"H to 1 Al and 1 Cu": 12}, "bonds_to_the_slab_Å": {"H–Al": "1.72 to 1.77", "H–Cu": "1.67 to 1.72"}, "to_the_nearest_other_copy_Å": "2.62", "mean_bader_charge_e": -0.59, "work_function_eV": 4.32, "largest_move_of_a_slab_atom_Å": 0.23, "the_last_copy's_wavenumbers_cm-1": "357 1040 1249", "structure_Å": "H -0.94 5.09 1.03; H 5.10 5.09 1.04; H 2.08 1.21 1.04; H 8.12 1.20 1.03; H 8.12 8.97 1.04; H 7.44 3.95 0.71; H -1.63 7.83 0.71; H 2.08 8.97 1.03; H 1.39 3.95 0.71; H 10.46 0.07 0.71; H 4.41 0.07 0.71; H 4.41 7.83 0.71"}}, {"copies": 15, "per_nm²": 10.7, "mean_of_all_copies_eV": {"rev-vdW-DF2": -0.08, "r²SCAN+rVV10": -0.17, "optB88-vdW": -0.1, "RPBE": 0.04}, "in_rev-vdW-DF2": {"copies_by_their_bonds": {"H to 1 Al and 1 Cu": 10, "H to 2 Al": 3, "H to 3 Al": 2}, "bonds_to_the_slab_Å": {"H–Al": "1.68 to 1.86", "H–Cu": "1.65 to 1.73"}, "to_the_nearest_other_copy_Å": "2.34 to 3.74", "copies_under_a_slab_atom": 3, "mean_bader_charge_e": -0.69, "work_function_eV": 4.5, "largest_move_of_a_slab_atom_Å": 0.99, "the_last_copy_is_bonded": "H to 1 Al and 1 Cu", "the_last_copy's_wavenumbers_cm-1": "403 960 1318", "structure_Å": "H 8.05 1.18 0.97; H 0.11 0.99 -0.73; H 1.78 1.16 0.90; H 7.93 8.88 1.01; H 6.06 1.17 -0.77; H 7.46 4.91 0.72; H 4.35 8.74 0.72; H -1.72 8.75 0.85; H 3.24 3.24 0.98; H 4.29 0.90 0.84; H 3.21 4.99 -0.76; H 0.12 8.88 -0.75; H 5.03 5.17 1.03; H 1.88 8.93 1.01; H -0.90 5.09 1.04"}}, {"copies": 18, "per_nm²": 12.8, "mean_of_all_copies_eV": {"rev-vdW-DF2": -0.09, "r²SCAN+rVV10": -0.17, "optB88-vdW": -0.11, "RPBE": 0.04}, "in_rev-vdW-DF2": {"copies_by_their_bonds": {"H to 1 Al and 1 Cu": 11, "H to 2 Al": 6, "H to 3 Al": 1}, "bonds_to_the_slab_Å": {"H–Al": "1.68 to 1.86", "H–Cu": "1.67 to 1.73"}, "to_the_nearest_other_copy_Å": "2.36 to 2.65", "copies_under_a_slab_atom": 3, "mean_bader_charge_e": -0.69, "work_function_eV": 4.51, "largest_move_of_a_slab_atom_Å": 1.06, "the_last_copy_is_bonded": "H to 1 Al and 1 Cu", "the_last_copy's_wavenumbers_cm-1": "459 999 1324", "structure_Å": "H 9.11 5.04 -0.79; H 7.33 4.84 0.81; H -1.65 8.81 0.88; H 10.30 1.08 0.86; H 0.14 8.88 -0.77; H 0.05 1.06 -0.75; H 3.21 3.22 1.00; H 1.88 8.94 0.99; H 8.04 9.06 1.10; H 1.75 1.15 0.88; H 7.86 1.10 0.98; H 6.15 7.10 0.99; H 4.84 4.96 0.88; H 6.08 1.12 -0.81; H 4.28 0.89 0.82; H 4.31 8.82 0.74; H 3.17 4.96 -0.81; H -1.01 5.11 0.98"}}, {"copies": 21, "per_nm²": 14.9, "mean_of_all_copies_eV": {"rev-vdW-DF2": -0.1, "r²SCAN+rVV10": -0.17, "optB88-vdW": -0.12, "RPBE": 0.04}, "in_rev-vdW-DF2": {"copies_by_their_bonds": {"H to 1 Al and 1 Cu": 12, "H to 2 Al": 9}, "bonds_to_the_slab_Å": {"H–Al": "1.69 to 1.83", "H–Cu": "1.67 to 1.73"}, "to_the_nearest_other_copy_Å": "2.35 to 2.52", "copies_under_a_slab_atom": 3, "mean_bader_charge_e": -0.7, "work_function_eV": 4.52, "largest_move_of_a_slab_atom_Å": 1.1, "the_last_copy_is_bonded": "H to 2 Al", "the_last_copy's_wavenumbers_cm-1": "713 1176 1268", "structure_Å": "H 1.73 1.02 0.86; H 4.23 0.95 0.84; H 1.20 5.06 0.87; H 6.09 1.13 -0.84; H 0.06 1.07 -0.78; H 7.29 4.82 0.83; H -1.21 5.08 0.99; H 6.14 7.11 0.96; H 7.90 1.30 1.03; H 10.33 1.15 0.91; H 4.24 8.72 0.84; H 1.75 8.79 0.87; H 9.10 5.06 -0.79; H 0.06 8.76 -0.78; H 7.91 9.08 1.01; H -1.75 8.88 0.88; H 4.78 4.99 0.88; H 3.05 3.19 0.97; H 6.09 8.97 -0.81; H 3.09 4.94 -0.82; H 3.09 10.97 0.97"}}, {"copies": 24, "per_nm²": 17.1, "mean_of_all_copies_eV": {"rev-vdW-DF2": -0.05, "r²SCAN+rVV10": -0.13, "optB88-vdW": -0.07, "RPBE": 0.08}, "in_rev-vdW-DF2": {"copies_by_their_bonds": {"H to 1 Al and 1 Cu": 13, "H to 2 Al": 10, "H to 2 Al and 1 Cu": 1}, "bonds_to_the_slab_Å": {"H–Al": "1.67 to 1.99", "H–Cu": "1.65 to 1.73"}, "to_the_nearest_other_copy_Å": "2.35 to 2.49", "copies_under_a_slab_atom": 3, "mean_bader_charge_e": -0.69, "work_function_eV": 4.42, "largest_move_of_a_slab_atom_Å": 1.12, "the_last_copy_is_bonded": "H to 2 Al", "the_last_copy's_wavenumbers_cm-1": "552 832 1667", "structure_Å": "H 1.78 1.01 0.86; H 3.09 3.19 0.95; H 3.06 10.92 0.97; H 7.87 1.43 1.11; H 1.73 8.74 0.91; H 4.79 4.96 0.92; H 0.06 8.75 -0.82; H 3.09 4.90 -0.79; H 0.06 1.09 -0.75; H 0.10 2.86 0.81; H -1.74 8.88 0.90; H 7.31 4.84 0.83; H 5.76 10.76 1.03; H 4.21 8.66 0.84; H 1.21 5.11 0.94; H 10.32 1.22 0.98; H 6.05 9.11 -0.74; H 9.12 5.02 -0.82; H -1.23 5.12 1.04; H 6.10 7.12 0.97; H 7.94 9.16 1.02; H 1.21 12.57 0.86; H 6.07 1.14 -0.81; H 8.89 6.57 -2.59"}}, {"copies": 30, "per_nm²": 21.3, "mean_of_all_copies_eV": {"rev-vdW-DF2": 0.0, "r²SCAN+rVV10": -0.07, "optB88-vdW": -0.01, "RPBE": 0.13}, "in_rev-vdW-DF2": {"copies_by_their_bonds": {"H to 1 Al and 1 Cu": 12, "H to 2 Al": 8, "H to 2 Al and 1 Cu": 6, "H to 1 Al": 4}, "bonds_to_the_slab_Å": {"H–Al": "1.59 to 2.00", "H–Cu": "1.62 to 1.72"}, "to_the_nearest_other_copy_Å": "2.27 to 2.46", "copies_under_a_slab_atom": 2, "mean_bader_charge_e": -0.65, "work_function_eV": 4.75, "largest_move_of_a_slab_atom_Å": 0.68, "the_last_copy_is_bonded": "H to 2 Al", "the_last_copy's_wavenumbers_cm-1": "647 789 1813", "structure_Å": "H 3.01 11.26 1.23; H 2.98 3.45 1.21; H 6.29 7.11 0.87; H 12.33 7.11 0.87; H 9.02 3.45 1.21; H 9.06 11.26 1.23; H 1.86 8.93 0.88; H 1.83 1.09 0.81; H 4.81 5.02 0.85; H -1.23 5.02 0.85; H 7.87 1.09 0.82; H 7.91 8.93 0.88; H 6.15 2.79 0.63; H 3.09 6.78 0.82; H 6.23 10.60 0.66; H 0.18 10.60 0.66; H 9.14 6.78 0.82; H 12.20 2.78 0.63; H 4.33 8.94 0.81; H 4.22 1.21 0.71; H 7.19 4.91 0.85; H 1.15 4.90 0.85; H 10.27 1.21 0.71; H -1.72 8.94 0.81; H 0.12 8.79 -0.82; H 0.08 1.01 -0.78; H 2.94 5.13 -0.81; H 8.98 5.13 -0.81; H 6.12 1.01 -0.78; H 6.16 8.79 -0.82"}}, {"copies": 33, "per_nm²": 23.4, "mean_of_all_copies_eV": {"rev-vdW-DF2": 0.02, "r²SCAN+rVV10": -0.03, "optB88-vdW": 0.0, "RPBE": 0.15}, "in_rev-vdW-DF2": {"copies_by_their_bonds": {"H to 1 Al and 1 Cu": 15, "H to 2 Al": 9, "H to 1 Al": 5, "H to 2 Al and 1 Cu": 4}, "bonds_to_the_slab_Å": {"H–Al": "1.58 to 2.02", "H–Cu": "1.63 to 1.75"}, "to_the_nearest_other_copy_Å": "2.18 to 2.73", "copies_under_a_slab_atom": 8, "mean_bader_charge_e": -0.67, "work_function_eV": 4.84, "largest_move_of_a_slab_atom_Å": 1.6, "the_last_copy_is_bonded": "H to 1 Al and 1 Cu", "the_last_copy's_wavenumbers_cm-1": "606 1223 1349", "structure_Å": "H 4.70 5.17 0.74; H 6.01 9.02 -0.82; H 4.53 6.88 2.93; H 8.95 6.78 0.81; H 2.83 6.79 0.80; H 6.27 10.71 0.72; H 8.89 5.16 -0.80; H -1.76 8.75 0.85; H 6.07 2.81 0.53; H 2.82 5.02 -0.77; H 8.94 3.54 1.26; H 3.82 10.76 1.15; H 1.89 9.11 0.80; H -1.32 5.10 0.92; H 9.18 11.24 1.12; H 2.99 3.56 1.48; H 0.23 7.14 0.85; H 1.07 4.93 0.87; H 10.37 1.32 0.66; H 7.93 1.18 0.79; H 1.85 10.70 3.04; H 1.83 2.97 -1.13; H 0.25 1.09 -0.82; H 6.23 0.94 -0.78; H 0.02 8.78 -0.83; H -0.14 10.58 0.75; H 0.23 2.78 0.69; H 4.70 0.43 0.69; H 2.15 1.03 1.00; H 7.10 4.91 0.85; H 6.36 7.16 0.92; H 4.40 8.46 0.72; H 7.87 8.98 0.89"}}], "denser_layers": "The search stopped at our limit of 24 copies a nm². The last rows may lie past any real saturation.", "unevenness": "In rev-vdW-DF2 these counts lie above patches of a thinner and a denser layer: 12 (0.32 eV a cell), 15 (0.58 eV a cell), 18 (0.32 eV a cell). Either the copies gather into islands, or the denser layer rebuilds the face, or the cell or the search missed a lower arrangement.", "whether_the_methods_agree_on_further_copies": {"margin_eV": 0.05, "on_each_member's_sign": {"agree": 2, "disagree": 2}, "on_each_pair's_order": {"agree": 4, "disagree": 0, "too_close_to_tell": 2}}, "doubts": ["Some of these results are doubtful; see the notes after them."], "notes_on_the_results": {"doubts": ["With 15, 18, 21, 24, 33 in the cell, atoms of the slab move by up to 1.6 Å, which the listed structures don't show. So those energies include a lifting of atoms or a rebuilding of the face, which wasn't searched for itself. They can lie several eV a cell above the lowest, so no further copy's energy is listed between such a row and the next."]}, "run_times": ["a search for a fragment's layers with the learned potential PET-MAD (105 atoms): 1,659 s on 16 vCPUs (AMD EPYC).", "anneals by molecular dynamics, and relaxations with a learned potential, and not DFT, 10 runs (73 to 105 atoms): 88 to 133 s each on one shared H100.", "relaxations with a learned potential, and not DFT, 10 runs (73 to 105 atoms): 1 to 2 s each on one shared H100.", "rev-vdW-DF2 relaxation of a slab in our DFT code, 43 runs (72 to 105 atoms): 30 to 133 s each on 16 vCPUs (AMD EPYC, Intel Xeon).", "rev-vdW-DF2 single point on a slab in our DFT code, with a search for lower electronic states, 12 runs (72 to 105 atoms): 18 to 506 s each on 16 vCPUs (AMD EPYC, Intel Xeon).", "r²SCAN+rVV10 single point on a slab in our DFT code, with a search for lower electronic states, 11 runs (72 to 105 atoms): 90 to 340 s each on 16 vCPUs (AMD EPYC, Intel Xeon).", "optB88-vdW single point on a slab in our DFT code, with a search for lower electronic states, 11 runs (72 to 105 atoms): 27 to 100 s each on 16 vCPUs (AMD EPYC, Intel Xeon).", "RPBE single point on a slab in our DFT code, with a search for lower electronic states, 11 runs (72 to 105 atoms): 21 to 100 s each on 16 vCPUs (AMD EPYC, Intel Xeon).", "rev-vdW-DF2 force constants of an adsorbate by finite differences in our DFT code, 10 runs (73 to 105 atoms): 68 to 193 s each on 16 vCPUs (AMD EPYC, Intel Xeon)."]}